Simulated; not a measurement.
{"formula": "TlMg(SO4)2", "space_group": "R-3", "property": "effective masses", "method": {"name": "r²SCAN without spin–orbit coupling or phonons, as the bare bands' conductivity masses, averaged over each edge's carriers at 300 K", "program": "Our DFT code and BoltzTraP2 26.3.1", "known_error": "We have no test on magnets or on bands as narrow as its holes', whose masses depend strongly on the functional, and whose real carriers often hop as small polarons."}, "notes": ["A carrier's mass is the harmonic mean over directions.", "The distance to the next band is the least at one k-point, among the states within 0.1 eV of the edge.", "The masses are averaged over magnetic domains.", "The moments are held in their order, which a real crystal may have lost at 300 K. Another order, even of nearly the same energy, can halve or double a heavy mass.", "The remaining notes are on the crystal's structure and ground state.", "r²SCAN can choose the wrong magnetic order, or give one to a crystal that really has none."], "caution": "Some of these results are doubtful; see the notes after them.", "structure": {"cell": {"a": 4.799, "c": 21.898}, "sites": [["Tl", "3a", 0, 0, 0], ["Mg", "3b", 0, 0, 0.5], ["S", "6c", 0, 0, 0.244], ["O", "6c", 0, 0, 0.313], ["O", "18f", 0.0311, 0.3854, 0.8906]], "relaxed_in": "r²SCAN", "starting_structure": "a calculated one from the Alexandria database"}, "values": {"electron_mass_mₑ": 2.1, "electron_masses_by_direction_mₑ": {"in the ab plane": 1.4, "along c": 22}, "electron_density_of_states_mass_mₑ": 4.1, "effective_density_of_conduction_states_at_300_K_per_cm3": 2.1e+20, "distance_to_the_next_conduction_band_of_its_spin_eV": "over 5", "hole_mass_mₑ": 5.7, "hole_masses_by_direction_mₑ": {"in the ab plane": 4.0, "along c": 33}, "hole_density_of_states_mass_mₑ": 8.6, "effective_density_of_valence_states_at_300_K_per_cm3": 6.4e+20, "distance_to_the_next_valence_band_of_its_spin_eV": 0.3}, "ground_state": {"method": "r²SCAN", "program": "our DFT code", "energy_above_hull_meV_per_atom": 78, "magnetic_order": "antiferromagnetic"}, "repeats": [{"of": "a calculation of effective masses", "report": ["Carrier masses, on the structure that our DFT code relaxed, by BoltzTraP2 on VASP's bands in r²SCAN without spin–orbit coupling, whose gap is 0.14 eV. They are averaged over the carriers in all of a band edge's valleys at 300 K, with one relaxation time, and over magnetic domains.", "Electrons: 1.43 mₑ in the ab plane and 22.4 along c, with a harmonic mean of 2.08. Their density-of-states mass, with all bands and valleys, is 4.06 mₑ. At the edge's own wavevector, the next band of its spin lies 6.33 eV higher. Among the states within 0.1 eV of the edge, that vertical distance falls to about 6.01 eV.", "Holes: 4.02 mₑ in the ab plane and 32.6 along c, with a harmonic mean of 5.68. Their density-of-states mass, with all bands and valleys, is 8.43 mₑ. At the edge's own wavevector, the next band of its spin lies 0.41 eV lower. Among the states within 0.1 eV of the edge, that vertical distance falls to about 0.30 eV.", "The magnetic cell is twice as large as the crystal's primitive cell. That folds the bands, so the next band can be the same one, brought from another wavevector.", "Each run chooses its own uniform k-mesh, which here has 200 points, so part of any difference from another run may be the mesh's."], "run_times": {"this_calculation": ["BoltzTraP2, band interpolation and Boltzmann transport (24 atoms, 12 bands, 634 irreducible k-points): 9 s on 4 vCPUs (Intel Xeon)."]}}], "notes_on_the_results": {"notes": ["Electrons: 1.45 mₑ in the ab plane and 22.1 along c, with a harmonic mean of 2.11. Their density-of-states mass, with all bands and valleys, is 4.10 mₑ. At the edge's own wavevector, the next band of its spin lies 6.32 eV higher. Among the states within 0.1 eV of the edge, that vertical distance falls to about 6.00 eV.", "The gap of these bands, 0.15 eV, is well under HSE06's, 0.87, so their edges may be other states than the real ones, or have other shapes.", "The magnetic cell is twice as large as the crystal's primitive cell. That folds the bands, so the next band can be the same one, brought from another wavevector.", "The remaining notes are on the crystal's structure and ground state.", "In its magnetic order, a distortion strains the crystal by up to 0.9% and shifts atoms by up to 0.07 Å, which is averaged out in the structure that is given.", "In r²SCAN, a gap as narrow as this crystal's is often half the real one, or less.", "By the formula's charges, its Tl has a partly filled s shell, so in the real crystal those ions may split into two valences, and have no moments. In our tests the lowest forms of BaBiO₃, SrBiO₃ and BiO₂ had two Bi sites and no moments."]}, "run_times": {"this_property": ["Our DFT code, r²SCAN single point with band energies, 6 runs (24 atoms, 350 k-points, spin-polarised): from 44 s (bands at 1 k-point) to 3.0 min (bands at 320 k-points) on 16 vCPUs (Intel Xeon), summing to 9.8 min.", "BoltzTraP2, band interpolation and Boltzmann transport (24 atoms, 12 bands, 634 irreducible k-points): 14 s on 4 vCPUs (AMD EPYC).", "Together these used 2.6 vCPU-hours."]}}